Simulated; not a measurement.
{"formula": "NiPt", "space_group": "P4/mmm", "property": "electric field gradients and quadrupole couplings", "method": {"name": "r²SCAN", "program": "our DFT code", "known_error": "In our tests on 74 crystals, none a known magnet or with a U, 83 quadrupole couplings lay typically 10% from the measured ones, but small ones can be far off, and in four salts with nearly degenerate d orbitals Fe's Mössbauer splittings were mostly 1.6 to 3 times too large."}, "notes": ["The gradients are for atoms at rest. Vzz is the tensor's principal value of largest size. A coupling is the size of eQVzz/h, for the isotope's tabulated quadrupole moment Q (Stone, IAEA, INDC(NDS)-0833, 2021).", "Spin–orbit coupling is left out, which can move the gradients at and beside Pt. In our tests it moved some heavy elements' by next to nothing, and Bi's in Bi₂Se₃ by over half.", "The gradient at Ni is less sure than the known error says. In our repeats of gradients over 0.3 × 10²¹ V/m² that passed our other checks, our DFT code's and VASP's sizes differed by over a quarter at 17 of 48 sites of Ni and 12 of 44 of Ir, against 4% of all others.", "The gradients are those of the magnetic state, whose order, uneven filling of the orbitals or slight distortion can give a site a gradient or an asymmetry that the structure's symmetry forbids. Where it makes a site's atoms differ, the largest is given. An NQR line leaves out the hyperfine field of that order, which would split it.", "The remaining notes are on the crystal's structure and ground state.", "r²SCAN can give a metal moments that are too large, or that the real one lacks, and can choose the wrong order."], "caution": "The crystal's structure or ground state is in some doubt; see the notes after the results.", "structure": {"cell": {"a": 2.71, "c": 3.572}, "sites": [["Ni", "1a", 0, 0, 0], ["Pt", "1d", 0.5, 0.5, 0.5]], "relaxed_in": "r²SCAN", "starting_structure": "a calculated one from the Materials Project"}, "values": {"sites": {"Ni": {"Vzz_1e21_V_per_m2": 2.82, "asymmetry": 0.0, "Vzz_axis": "along c", "isotope": "61Ni", "quadrupole_coupling_size_MHz": 11.0, "highest_NQR_line_MHz": 5.52}, "Pt": {"Vzz_1e21_V_per_m2": null}}}, "ground_state": {"method": "r²SCAN", "program": "our DFT code", "energy_above_hull_meV_per_atom": 0, "magnetic_order": "ferromagnetic"}, "notes_on_the_results": {"notes": ["In 10²¹ V/m², Vzz comes out as +5.36 (asymmetry 0.00) at Pt. That isn't given as a value, since it's what is left of large parts that cancel, on which our codes have disagreed.", "By Löwdin's projections, Ni's d orbitals hold 8.72 electrons, and dxy + dx²−y² − (dxz + dyz)/2 − dz² is +0.14, with z along the axis of Vzz. These counts move charge from anions to cations, so they compare only between sites with like neighbours, and to about 0.03 electron. A positive imbalance makes Vzz more positive, but uneven p orbitals, which aren't counted, often outweigh it.", "The remaining notes are on the crystal's structure and ground state.", "Learned potentials relaxed some other structures of this formula and put them higher, and DFT didn't calculate them, so one may still be lower."]}, "run_times": {"this_property": ["Our DFT code, r²SCAN single point with electric field gradients (2 atoms, 37,004 k-points, spin-polarised): 42 s on 16 vCPUs (Intel Xeon).", "Our DFT code, r²SCAN single point with electric field gradients (2 atoms, 14,112 k-points, spin-polarised): 66 s on 4 vCPUs (Intel Xeon).", "Our DFT code, r²SCAN single point (2 atoms, 7,776 k-points, spin-polarised): 42 s on 4 vCPUs (Intel Xeon).", "Together these used 18 vCPU-minutes."]}}